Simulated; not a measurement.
{"formula": "La4Pd10In21", "space_group": "C2/m", "property": "surface energy and work function", "of": {"face": "(4 0 -1)", "termination": "In, with LaIn at 0.18 Å beneath it as cut"}, "method": {"name": "r²SCAN on a slab", "program": "dft", "known_error": "In our r²SCAN tests, work functions were 0.2 eV too low on average and up to 0.7 (37 faces of 16 crystals), and five elements' mean surface energies within 21% of measurement; compounds' are untested."}, "notes": ["The surface stress is rough: in our test on one face of a metal, it went from 0.8 to 1.9 N/m with the mesh and the thickness.", "The cut breaks 14.8 La–In (3.22 to 3.90 Å), 14.1 In–In (2.99 to 3.56 Å), 5.9 La–Pd (3.34 to 3.42 Å) and 5.9 Pd–In (2.67 to 2.83 Å) bonds per nm², for the two new faces together.", "The slab is bare and stoichiometric. A learned potential (PET-OMat) chose its cut and starting positions, from which r²SCAN relaxed it. A reconstruction may have been missed, and no other thickness was tried."], "values": {"surface_energy_J_per_m2": 0.98, "work_function_eV": 3.61, "tensile_surface_stress_averaged_over_directions_N_per_m": 0.8, "outer_atoms_move_out_from_slab_middle_A": {"In": -0.27}}, "structure": {"cell": {"a": 23.424, "b": 4.557, "c": 17.355, "beta": 124.7}, "sites": [["La", "4i", 0.2708, 0, 0.6748], ["La", "4i", 0.3784, 0, 0.1676], ["Pd", "4i", 0.005, 0, 0.6867], ["Pd", "4i", 0.154, 0, 0.3884], ["Pd", "4i", 0.2502, 0, 0.8847], ["Pd", "4i", 0.366, 0, 0.3961], ["Pd", "4i", 0.4755, 0, 0.8899], ["In", "2a", 0, 0, 0], ["In", "4i", 0.0416, 0, 0.8685], ["In", "4i", 0.1013, 0, 0.4965], ["In", "4i", 0.1146, 0, 0.204], ["In", "4i", 0.1288, 0, 0.6957], ["In", "4i", 0.2018, 0, 0.0015], ["In", "4i", 0.2502, 0, 0.2066], ["In", "4i", 0.3, 0, 0.4971], ["In", "4i", 0.3843, 0, 0.9482], ["In", "4i", 0.4355, 0, 0.7037], ["In", "4i", 0.4917, 0, 0.408]], "relaxed_in": "r²SCAN", "starting_structure": "a measured one from the Crystallography Open Database", "slab": {"atoms": 70, "thickness_A": 11.3, "surface_cell": {"a": 4.56, "b": 29.74, "gamma": 85.6}}}, "ground_state": {"method": "r²SCAN", "program": "dft", "energy_above_hull_meV_per_atom": 0, "magnetic_order": "none"}, "run_times": {"this_property": ["The learned potential PET-OMat, first guess at the structure, which DFT may not use (35 atoms): 11 s on 4 vCPUs (Intel Xeon).", "The learned potential PET-OMat, screening and relaxations of candidate slabs, 4 runs: from 77 s (at most 112 atoms, 1 face) to 6.0 min (at most 112 atoms, 12 faces) on 16 vCPUs, summing to 11 min.", "r²SCAN relaxation in a fixed cell, 4 runs (cell with vacuum): from 56 s (35 atoms, 24 k-points, 5 steps) to 4.5 min (70 atoms, 16 k-points, 9 steps) on 16 vCPUs (AMD EPYC), summing to 12 min.", "r²SCAN single point, 8 runs: from 48 s (35 atoms, 48 k-points, cell with vacuum) to 5.0 min (35 atoms, 288 k-points) on 16 vCPUs (AMD EPYC), summing to 20 min.", "Together these used 11 vCPU-hours.", "These runs were for 4 cuts of its faces together."]}}